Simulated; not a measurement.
{"formula": "Ba3YFe2O8", "space_group": "P-3m1", "property": "magnetic ordering temperature, exchange couplings and magnons", "method": {"name": "r²SCAN linear response, with a classical Monte Carlo", "program": "The DFT code and UppASD 6.0.2"}, "notes": ["These values belong to the calculated collinear order, which may well not be the real one, and another order would have others.", "The spins are turned slightly, with all the electrons free to relax, and the energy is mapped on E = −Σ J e·e over pairs of unit vectors, so a positive J favours parallel spins.", "The response leaves out the U with which the crystal was relaxed.", "The Curie–Weiss temperature is much rougher than an ordering temperature, and can have the wrong sign where couplings compete.", "A coupling's neighbours are the number of such pairs that an atom of its first site has, on average.", "An element's sites are numbered as they come in the structure.", "The remaining notes are on the crystal's structure and ground state.", "r²SCAN+U can choose the wrong magnetic order, or give one to a crystal that really has none."], "caution": "Some of these results are doubtful; see the notes after them.", "values": {"curie_temperature_K": 104, "mean_field_temperature_K": 141, "curie_weiss_temperature_K": 141, "model_keeps_the_order": true, "magnon_bandwidth_meV": 29, "spin_wave_stiffness_meV_Å2": 97, "exchange_stiffness_pJ_per_m": 1.5, "mean_spins_with_what_they_induce_μB": {"Fe": 4.5}, "chief_couplings": [{"pair": "Fe–Fe", "distance_Å": 4.7, "neighbours": 3, "J_meV": 0.28}, {"pair": "Fe–Fe", "distance_Å": 5.53, "neighbours": 3, "J_meV": 0.33}, {"pair": "Fe–Fe", "distance_Å": 5.95, "neighbours": 6, "J_meV": 1.1}, {"pair": "Fe–Fe", "distance_Å": 7.54, "neighbours": 2, "J_meV": 0.46}, {"pair": "Fe–Fe", "distance_Å": 8.12, "neighbours": 3, "J_meV": 9.0}, {"pair": "Fe–Fe", "distance_Å": 9.6, "neighbours": 12, "J_meV": 0.05}]}, "structure": {"cell": {"a": 5.952, "c": 7.536}, "sites": [["Ba", "1a", 0, 0, 0], ["Ba", "2d", "1/3", "2/3", 0.3442], ["Y", "1b", 0, 0, 0.5], ["Fe", "2d", "1/3", "2/3", 0.7875], ["O", "2d", "1/3", "2/3", 0.0231], ["O", "6i", 0.1698, 0.8302, 0.6824]], "relaxed_in": "r²SCAN+U (U = 2.5 eV on Fe)", "starting_structure": "a calculated one from the Alexandria database"}, "ground_state": {"method": "r²SCAN+U", "program": "dft", "energy_above_hull_meV_per_atom": 84, "magnetic_order": "ferromagnetic", "kind_of_order_is_decided_in_this_method": false}, "notes_on_the_results": {"notes": ["An oxide or a halide without a gap is often a false metal, whose couplings can be far from the real crystal's.", "In this calculation it is a metal. The moments on Y (0.11 μB), O1 (0.24 μB) and O2 (0.17 μB) count as induced, and not as spins. Induced moments are by Hirshfeld's partitioning.", "All of one atom's couplings add up to: Fe +36.5 meV. The model fades them out between 12 and 24 Å, and each sum is of the faded ones, though the chief couplings are given whole.", "In the model this order is stable against every small turn, so no spiral, canting or other order lies lower.", "The magnons are from linear spin-wave theory without anisotropy. Their stiffness is the geometric mean of three principal values that run from 34 to 170 meV Å². The higher magnons would be broadened by the electrons' spin flips.", "The response is on a k-mesh of 525 points, with a smearing of 0.1 eV.", "A metal's distant couplings converge slowly. In our test on 142 metals of up to 16 atoms, by the force theorem, a k-mesh 1.5 times as fine, with the couplings faded out by 36 Å, changed the mean-field temperature by a median 1%. It changed those stiffnesses and magnon speeds that we would give as values by a median 3%, and one in ten by over 14%, and it reversed the order's stability against small turns in 9 of the metals.", "The remaining notes are on the crystal's structure and ground state.", "The magnetic order is undecided, since the lowest states are too close to rank with confidence.", "The gap depends on the order: in r²SCAN+U and on the same k-points, another state, with opposed spins and no net moment, has a gap of 0.26 eV.", "The Fe ions lie on a symmetry axis and, by a rough count from the net moment, may have their d level partly filled. Uniform strains that split it led to no clearly lower state, but no run started from a Jahn–Teller distortion that alternates from ion to ion. So r²SCAN+U could have missed a gap that needs such a distortion, or an order of the orbitals or charges.", "The ground state's Fermi level lies about 0.1 eV below a gap of about 2.6 eV, with 1 hole between them for every 14 atoms.", "The crystal comes out as a metal with its U, which suits insulators: a U favours moments, and an order of charges or orbitals that would open a gap can be missed."]}, "run_times": {"this_property": ["r²SCAN single point (14 atoms, 100 k-points, spin-polarised, light settings): 34 s on 4 vCPUs (Intel Xeon).", "r²SCAN single point with exchange couplings (14 atoms, 525 k-points, spin-polarised): 20 min on 4 vCPUs (Intel Xeon).", "UppASD, classical Heisenberg Monte Carlo temperature scan with the model's ground state and spin waves (2 spins and 504 couplings per cell, supercells of some thousands of spins): 2.0 min on 2 vCPUs (AMD EPYC).", "Together these used 88 vCPU-minutes."]}}